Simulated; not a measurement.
{"formula": "Au2MnAl", "space_group": "Fm-3m", "property": "surface energy and work function", "of": {"face": "(1 1 0)", "termination": "Au2MnAl, with Au2MnAl at 2.25 Å beneath it as cut"}, "method": {"name": "r²SCAN on a slab", "program": "dft", "known_error": "In our r²SCAN tests on four faces of Fe and Ni, work functions were 0.25 to 1.0 eV too low, and Fe's mean surface energy matched measurement; other magnets' are untested."}, "notes": ["The slab was started in the crystal's magnetic order, and no other was tried at the face.", "The surface stress is rough: in our test on one face of a metal, it went from 0.8 to 1.9 N/m with the mesh and the thickness.", "The moments are sizes, for each element's outermost atoms, however deep those lie. Each is within a sphere whose radius is about 0.4 of its atom's shortest bond, so a change in that bond at the face changes the value by that alone.", "The cut breaks 14.0 Au–Al (2.76 Å), 14.0 Au–Au (3.18 Å), 14.0 Au–Mn (2.76 Å) and 14.0 Mn–Al (3.18 Å) bonds per nm², for the two new faces together.", "The slab is bare and stoichiometric. A learned potential (PET-OMat) chose its cut and starting positions, from which r²SCAN relaxed it. A reconstruction may have been missed, and no other thickness was tried.", "The values leave out spin–orbit coupling.", "The remaining notes are on the crystal's structure and ground state.", "r²SCAN can give a metal moments that are too large, or that the real one lacks, and can choose the wrong order."], "values": {"surface_energy_J_per_m2": 1.03, "work_function_eV": 4.54, "tensile_surface_stress_averaged_over_directions_N_per_m": 2.8, "outer_atoms_move_out_from_slab_middle_A": {"Au": -0.02, "Mn": 0.1, "Al": -0.05}, "moment_within_spheres_of_topmost_atoms_μB": {"Mn": 4.34}, "their_moment_within_spheres_in_the_crystal_μB": {"Mn": 4.1}}, "structure": {"cell": {"a": 6.366}, "sites": [["Au", "8c", 0.25, 0.25, 0.25], ["Mn", "4a", 0, 0, 0], ["Al", "4b", 0.5, 0.5, 0.5]], "relaxed_in": "r²SCAN", "starting_structure": "a calculated one from the Materials Project", "slab": {"atoms": 20, "thickness_A": 11.3, "surface_cell": {"a": 4.5, "b": 6.37, "gamma": 90.0}}}, "ground_state": {"method": "r²SCAN", "program": "dft", "energy_above_hull_meV_per_atom": 16, "magnetic_order": "ferromagnetic"}, "run_times": {"this_property": ["The learned potential PET-OMat, first guess at the structure, which DFT may not use (4 atoms): 9 s on 4 vCPUs (AMD EPYC).", "The learned potential PET-OMat, screening and relaxations of candidate slabs, 3 runs (at most 96 atoms): from 26 s (1 face) to 1.9 min (8 faces) on 16 vCPUs, summing to 2.9 min.", "r²SCAN relaxation in a fixed cell, 6 runs (spin-polarised, cell with vacuum): from 18 s (12 atoms, 64 k-points, 4 steps) to 3.7 min (32 atoms, 32 k-points, 5 steps) on 16 vCPUs (AMD EPYC), summing to 8.3 min.", "r²SCAN single point, 8 runs (spin-polarised): from 20 s (12 atoms, 144 k-points, cell with vacuum) to 3.0 min (32 atoms, 72 k-points, cell with vacuum) on 16 vCPUs (AMD EPYC), summing to 9.6 min.", "r²SCAN single point, 3 runs (4 atoms, spin-polarised): from 41 s (2,592 k-points) to 1.7 min (3,132 k-points) on 4 vCPUs (AMD EPYC), summing to 3.2 min.", "Together these used 5.8 vCPU-hours.", "These runs were for 6 cuts of its faces together."]}}